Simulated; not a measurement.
{"title": "A matched pair for the selective deposition of Mo: Mo(NtBu)₂(NMe₂)₂, with no inhibitor, on Mo(110) and on SiOCH", "precursor": "Mo(NtBu)₂(NMe₂)₂ [bis(tert-butylimido)bis(dimethylamido)molybdenum]", "co-reactant": "H₂ [hydrogen]", "series": ["Selective deposition: each precursor, with no inhibitor, on two surfaces. The first is bare Mo(110), and the second is methylated amorphous SiO₂ (a model of SiOCH), with 2.8 Si–CH₃ and 1.4 OH per nm²", "Selective deposition: Mo(NtBu)₂(NMe₂)₂ [bis(tert-butylimido)bis(dimethylamido)molybdenum], with no inhibitor, on two surfaces. The first is bare Mo(110), and the second is each member in turn"], "method": "Plane-wave PAW DFT, on periodic slabs. Learned potentials quenched any glass and proposed the poses and paths, and r²SCAN+rVV10 refined the lowest, so it gives the structures, bond lengths and charges. The other functionals' energies are single points on those structures, with hybrids only where the slab has a gap. A lower pose or path may exist, and only a few sorts of first reaction were searched.", "known_errors": "Such calculations failed our test of whether they predict a measured selectivity. A kinetic rule, which we fixed beforehand, turned their energies into a call of growth on one surface, on the other, or with no selectivity. It was right for 22 of 50 published cases (44%), where always saying “no selectivity” is right for 25. Of the 25 selective cases it got 6 and had 3 backwards, and it called 9 of the other 25 selective. Where all the functionals agreed it was right for 19 of 38. On 24 further cases it got 11, as does that same guess. This tests the slabs, the energies and that rule together, and says nothing of any one energy's accuracy. The simpler comparisons of rates that are given here weren't tested themselves, and neither they nor the methods' agreement should be read as a forecast of whether or where a film grows. Each surface is one small, ideal patch, which is taken to stay as it is. A rate is that of the most reactive site that was found, however scarce, so a face with few such sites can seem as reactive as one with many. Steps, grain boundaries, dirt, later reactions, the precursor's decomposition in the gas and the growth of nuclei are left out, so a ratio of first steps' rates isn't a film's selectivity. This method's transition states missed our check against measurements: r²SCAN+rVV10 put 18 of 19, mostly of small molecules on silicon and metals, lower against the gas than experiments do, and was off by 0.38 eV on average (76% of their mean size, or 3.7 decades in a rate at 250 °C), and rev-vdW-DF2 by 0.30 eV (59%). A second check judged r²SCAN+rVV10's mean errors by pass marks that we fixed beforehand. Its measurements are mostly of small molecules, and its desorptions mostly of weakly bound ones, near 200 K. The 55 free-energy barriers to desorption from metals were 22% off, mostly too high, which passes, but is no better than guessing one value for all (rev-vdW-DF2 was 30% off, mostly too low, and misses). Without Au and Ag r²SCAN+rVV10's error is 32%, which would miss. The 31 on bare oxides and graphite were 18% off, which passes (rev-vdW-DF2 was 29% off, and misses). The 20 prefactors of desorption were 1.5 decades off, mostly too high, which only just passes, but is no better than guessing one value for all. The 16 free-energy barriers to a first reaction on metals were 26% off, mostly too low, which misses (rev-vdW-DF2 was 26% off, mostly too low, and misses). The 14 free-energy barriers to a layer's decomposition on metals were 51% off, mostly too high, which misses, and is no better than guessing one value for all (rev-vdW-DF2 was 50% off, and misses). The worst was four times too high, in a perfect layer that left its fragments no free site, and 3 more layers gave no value. The 10 chances that a precursor reacts at a collision were 4.2 decades off, too high in 8, which misses, and is no better than guessing one value for all (rev-vdW-DF2 was 4.0 decades off, too high in 8, and misses). About half of those references are our estimates from the dose that saturates a face, whereas the calculation is for its best site. The 12 chances that H₂ or CH₄ reacts at a collision with a metal were 1.6 decades off, too high in 12, which passes (rev-vdW-DF2 was 1.0 decades off, too high in 10, and passes). The 43 full layers' densities were 27% off, which misses. On metals the outcome was right for 42 of 43 molecules that react on heating, and 18 of 27 that leave whole, which misses. Another 5 of its slowest cases hadn't ended. No rate was checked for a precursor of Mo, Ru or Hf, on a native oxide, or for any precursor on a layer. The SiOCH slab may not be in its lowest form. ", "definitions": "Energies are electronic ones, in eV, with no zero-point term. A binding energy, a top and a reaction energy count from the surface and the molecule apart, and are negative where they lie lower. A reaction's top is its highest saddle, or what stands in for one, and its products may lie higher still. Its barrier is that top above the whole molecule's bound state, as it's given. No barrier was searched between that state and the gas or a path's start, so the desorption barrier is taken as the binding's size. A reaction's values are those of the site where its path was followed, and its product may lie lower at another. A table of the fastest reaction's rates takes each method's own fastest at each temperature. A star marks what is bound to the surface, and ·H a molecule or ligand that has taken up a hydrogen.", "rates": {"about": "Rates are by transition-state theory, from each named method's energies on r²SCAN+rVV10's structures, with a value for each temperature. The spread is the range of the methods' logarithms. rev-vdW-DF2 and optB88-vdW are close kin, so their agreement shows little. Gases are ideal, with their translation, rigid rotation, symmetry number and spin. Calculated vibrations are r²SCAN+rVV10's harmonic ones, of the whole molecule and of the surface's light atoms that it engages. A small imaginary one counts as real, and any under 50 cm⁻¹ is raised to that. Estimated vibrations come from a rule of ours, which turns a gas's rigid motions into soft vibrations and is fitted to calculated ones, so their prefactors are only typical ones. On 919 calculated states, most of them outside that fit, it misses the free energy's thermal part by 12% on average (about 13-fold in a rate at 280 °C), and by far more with bulky ligands, so it's shifted to match a like calculated state where there is one. Every site is taken to cover 0.2 nm², to match the calculated one, to ignore its neighbours and to trap each molecule that strikes it while it's empty. Desorption follows from that by detailed balance. “At once” marks a constant over kT/h, about 10¹³ s⁻¹, where this theory fails and no spread is given. A reaction's rate is how fast an unreacted site is converted for good, if that were its only reaction. A product can fall back until its by-product leaves, or until a further step uses it up, which is assumed to take a second. Only the time that a site spends unreacted is counted, so a rate can exceed that step's. An H atom that splits off an arriving molecule on a metal is assumed not to return. The rate includes the wait for a molecule, so it can't exceed the collisions, and methods that all reach that limit may still differ on the barrier. Tunnelling, other conformers and a weakly bound molecule's free gliding are left out, so the spread isn't the whole error. These are single steps on an ideal face, and not rates of growth.", "celsius": [150, 250, 350], "pressures_Pa": {"precursor": 10, "co-reactant": 100}}, "surfaces": {"Mo(110)": {"is": "bare Mo(110)", "work_function_eV": {"r²SCAN+rVV10": 4.75}}, "SiOCH": {"is": "methylated amorphous SiO₂ (a model of SiOCH), with 2.8 Si–CH₃ and 1.4 OH per nm²", "note": "This is one patch of 1.5 nm² of one glass, whose sites differ from each other and from other patches'. It has strained small rings, and hollows about 5 Å deep. Its methyls are all on top, where a real low-k film also has them inside, and often pores.", "slab's_band_edges_from_the_vacuum_eV": {"r²SCAN+rVV10": {"highest_filled": -7.73, "lowest_empty": -1.43}, "HSE06-D3(BJ)": {"highest_filled": -8.57, "lowest_empty": -1.24}}}}, "precursor_on_the_clean_surfaces": {"Mo(110)": {"cell": "1.54 nm², 88 atoms before the gas, 3×3 k-points and 510 eV", "whole_molecule": {"held_by": "4 bonds between its N and the face's Mo and 4 bonds between its Mo and the face's Mo", "shortest_distances_Å": {"its N to the face's Mo": 1.97, "its Mo to the face's Mo": 2.65}, "its_most_stretched_bond": "Mo–N, by 18%", "bader_charge_of_the_bound_molecule_e": -1.7, "binding_energy_eV": {"r²SCAN+rVV10": -5.3, "rev-vdW-DF2": -4.66, "optB88-vdW": -4.65, "spread": "0.65 eV (12%)"}, "vibrations": "calculated", "desorption": {"log10_prefactor_per_second_at_250_C": 24.0, "log10_rate_constant_per_second": {"r²SCAN+rVV10": [-39.7, -27.5, -19.2], "rev-vdW-DF2": [-32.1, -21.3, -14.1], "optB88-vdW": [-31.9, -21.2, -14.0], "spread": [7.8, 6.3, 5.2]}}}, "fastest_reaction_by_r²SCAN+rVV10_at_250_C": {"equation": "Mo(NtBu)₂(NMe₂)₂ → Mo(NtBu)(NMe₂)₂* + NtBu*", "sort": "scission of its Mo–NtBu bond", "lengths_at_its_top_Å": {"Mo–N, parting": 3.67}, "bader_charge_of_the_gas's_atoms_at_its_end_e": -1.91, "barrier_eV": {"r²SCAN+rVV10": 0.47, "rev-vdW-DF2": 0.46, "optB88-vdW": 0.43, "spread": "0.04 eV (9%)"}, "reaction_energy_eV": {"r²SCAN+rVV10": -6.19, "rev-vdW-DF2": -5.48, "optB88-vdW": -5.5, "spread": "0.71 eV (11%)"}, "vibrations": "calculated", "log10_prefactor_per_second_at_250_C": 13.8}, "log10_rate_of_the_fastest_reaction_per_site_per_second": {"r²SCAN+rVV10": [4.2, 4.1, 4.1], "rev-vdW-DF2": [4.2, 4.1, 4.1], "optB88-vdW": [4.2, 4.1, 4.1], "spread": [0.0, 0.0, 0.0]}, "other_reactions": [{"equation": "Mo(NtBu)₂(NMe₂)₂ → Mo(NtBu)₂(NMe₂)* + NMe₂*", "doubts": ["Some of these results are doubtful; see the notes after them."], "r²SCAN+rVV10": {"reaction_energy_eV": -5.79}, "notes_on_the_results": {"doubts": ["Its reaction energy is that of a lower form of the product, to which no way was calculated."]}}, {"equation": "Mo(NtBu)₂(NMe₂)₂ → C₁₂H₂₉MoN₄* + H*, by C–H scission", "doubts": ["Some of these results are doubtful; see the notes after them."], "r²SCAN+rVV10": {"reaction_energy_eV": -6.25}, "notes_on_the_results": {"doubts": ["Another proposed path, which might be lower, came to nothing in DFT.", "Its reaction energy is that of a lower form of the product, to which no way was calculated."]}}]}, "SiOCH": {"cell": "1.45 nm², 109 atoms before the gas, 1×1 k-points and 540 eV", "whole_molecule": {"held_by": "1 hydrogen bond between its N and the face's H", "shortest_distances_Å": {"its N to the face's H": 1.71}, "bader_charge_of_the_bound_molecule_e": 0.08, "binding_energy_eV": {"r²SCAN+rVV10": -1.07, "rev-vdW-DF2": -0.97, "optB88-vdW": -1.33, "HSE06-D3(BJ)": -1.15, "ωB97M-V": -1.11, "spread": "0.36 eV (34%)"}, "vibrations": "calculated", "desorption": {"log10_prefactor_per_second_at_250_C": 20.2, "log10_rate_constant_per_second": {"r²SCAN+rVV10": [8.6, 10.8, 12.3], "rev-vdW-DF2": [9.8, 11.8, "at once"], "optB88-vdW": [5.5, 8.3, 10.2], "HSE06-D3(BJ)": [7.6, 10.0, 11.6], "ωB97M-V": [8.1, 10.4, 12.0], "spread": [4.3, 3.5, null]}}}, "fastest_reaction_by_r²SCAN+rVV10_at_250_C": {"equation": "O–H* + Mo(NtBu)₂(NMe₂)₂ → O–Mo(NtBu)₂(NMe₂)* + HNMe₂", "sort": "exchange of its NMe₂ with the face's O–H", "lengths_at_its_top_Å": {"O–H, parting": 1.21, "H–N, forming": 1.27, "Mo–O, forming": 3.27}, "barrier_eV": {"r²SCAN+rVV10": 0.2, "rev-vdW-DF2": 0.18, "optB88-vdW": 0.22, "HSE06-D3(BJ)": 0.22, "ωB97M-V": 0.26, "spread": "0.08 eV (40%)"}, "reaction_energy_with_the_by_product_in_the_gas_eV": {"r²SCAN+rVV10": -0.93, "rev-vdW-DF2": -0.85, "optB88-vdW": -1.11, "HSE06-D3(BJ)": -1.11, "ωB97M-V": -1.03, "spread": "0.26 eV (28%)"}, "the_same_with_the_product_settled_to_a_lower_form_which_the_rates_do_not_use_eV": {"r²SCAN+rVV10": -1.08, "rev-vdW-DF2": -0.99, "optB88-vdW": -1.29, "HSE06-D3(BJ)": -1.28, "ωB97M-V": -1.2, "spread": "0.30 eV (28%)"}, "desorption_barrier_of_the_by_product_eV": {"r²SCAN+rVV10": 0.86, "rev-vdW-DF2": 0.75, "optB88-vdW": 0.93, "HSE06-D3(BJ)": 0.75, "ωB97M-V": 0.86, "spread": "0.18 eV (21%)"}, "vibrations": "calculated", "log10_prefactor_per_second_at_250_C": 12.4}, "log10_rate_of_the_fastest_reaction_per_site_per_second": {"r²SCAN+rVV10": [4.1, 3.9, 3.0], "rev-vdW-DF2": [4.1, 3.4, 2.3], "optB88-vdW": [4.2, 4.1, 4.0], "HSE06-D3(BJ)": [4.2, 4.0, 3.4], "ωB97M-V": [4.1, 3.8, 2.8], "spread": [0.1, 0.7, 1.7]}, "other_reactions": [{"equation": "O–H* + Mo(NtBu)₂(NMe₂)₂ → O–Mo(NtBu)(NHtBu)(NMe₂)₂*", "r²SCAN+rVV10": {"reaction_energy_eV": -1.32}, "notes_on_the_results": {"doubts": ["At 250 °C its product mostly falls back."]}}]}}, "co_reactant_on_the_clean_surface": {"Mo(110)": {"cell": "1.12 nm², 64 atoms before the gas, 3×3 k-points and 510 eV", "whole_molecule": {"held_by": "2 bonds between its H and the face's Mo", "shortest_distances_Å": {"its H to the face's Mo": 1.88}, "its_most_stretched_bond": "H–H, by 17%", "bader_charge_of_the_bound_molecule_e": -0.17, "binding_energy_eV": {"r²SCAN+rVV10": -0.5, "rev-vdW-DF2": -0.4, "optB88-vdW": -0.35, "spread": "0.15 eV (30%)"}, "vibrations": "calculated", "desorption": {"log10_prefactor_per_second_at_250_C": 14.5, "log10_rate_constant_per_second": {"r²SCAN+rVV10": [9.2, 10.2, 10.9], "rev-vdW-DF2": [10.3, 11.1, 11.7], "optB88-vdW": [10.9, 11.6, 12.1], "spread": [1.7, 1.4, 1.2]}}}, "fastest_reaction_by_r²SCAN+rVV10_at_250_C": {"equation": "H₂ → H* + H*", "sort": "scission of its H–H bond", "lengths_at_its_top_Å": {"H–H, parting": 1.06}, "bader_charge_of_the_gas's_atoms_at_its_end_e": -0.98, "barrier_eV": {"r²SCAN+rVV10": 0.05, "rev-vdW-DF2": 0.07, "optB88-vdW": 0.08, "spread": "0.03 eV"}, "top_eV": {"r²SCAN+rVV10": -0.45, "rev-vdW-DF2": -0.34, "optB88-vdW": -0.27, "spread": "0.18 eV (40%)"}, "reaction_energy_eV": {"r²SCAN+rVV10": -1.62, "rev-vdW-DF2": -1.41, "optB88-vdW": -1.33, "spread": "0.29 eV (18%)"}, "vibrations": "calculated"}, "log10_rate_of_the_fastest_reaction_per_site_per_second": {"r²SCAN+rVV10": [6.3, 6.2, 6.2], "rev-vdW-DF2": [6.3, 6.2, 6.1], "optB88-vdW": [6.2, 6.2, 6.1], "spread": [0.1, 0.0, 0.1]}}}, "co_reactant_on_what_the_precursor_leaves_at_250_C": {"SiOCH": {"the_fragment": "It's the product of O–H* + Mo(NtBu)₂(NMe₂)₂ → O–Mo(NtBu)₂(NMe₂)* + HNMe₂. The fragment is taken as given. By r²SCAN+rVV10 at 250 °C and 10 Pa it forms at 10^3.9 s⁻¹ for each site. An atom that is called the face's may be the fragment's.", "cell": "1.45 nm², 146 atoms before the gas, 1×1 k-points and 540 eV", "doubts": ["Some of these results are doubtful; see the notes after them."], "whole_molecule": {"held_by": "no bond or hydrogen bond, going by distances", "shortest_distances_Å": {"its H to the face's Mo": 3.29}, "bader_charge_of_the_bound_molecule_e": -0.01, "binding_energy_eV": {"r²SCAN+rVV10": -0.07, "rev-vdW-DF2": -0.06, "optB88-vdW": -0.08, "HSE06-D3(BJ)": -0.08, "ωB97M-V": -0.09, "spread": "0.03 eV"}, "vibrations": "calculated", "desorption": {"log10_rate_constant_per_second": {"r²SCAN+rVV10": ["at once", "at once", 13.1], "rev-vdW-DF2": ["at once", "at once", "at once"], "optB88-vdW": ["at once", 13.0, 13.0], "HSE06-D3(BJ)": ["at once", 13.0, 13.0], "ωB97M-V": ["at once", 13.0, 12.9]}}}, "fastest_reaction_by_r²SCAN+rVV10_at_250_C": {"equation": "Mo(NtBu)₂(NMe₂)* + H₂ → MoH(NtBu)₂* + HNMe₂", "sort": "transfer of its hydrogen to the fragment's NMe₂", "lengths_at_its_top_Å": {"H–H, parting": 0.9, "H–N, forming": 1.52, "Mo–H, forming": 1.94}, "barrier_eV": {"r²SCAN+rVV10": 1.28, "rev-vdW-DF2": 1.35, "optB88-vdW": 1.37, "HSE06-D3(BJ)": 1.33, "ωB97M-V": 1.41, "spread": "0.13 eV (10%)"}, "top_eV": {"r²SCAN+rVV10": 1.21, "rev-vdW-DF2": 1.29, "optB88-vdW": 1.29, "HSE06-D3(BJ)": 1.25, "ωB97M-V": 1.33, "spread": "0.12 eV (10%)"}, "reaction_energy_with_the_by_product_in_the_gas_eV": {"r²SCAN+rVV10": 0.76, "rev-vdW-DF2": 0.79, "optB88-vdW": 0.9, "HSE06-D3(BJ)": 0.64, "ωB97M-V": 0.55, "spread": "0.35 eV (46%)"}, "desorption_barrier_of_the_by_product_eV": {"r²SCAN+rVV10": 1.15, "rev-vdW-DF2": 1.03, "optB88-vdW": 1.18, "HSE06-D3(BJ)": 1.08, "ωB97M-V": 1.13, "spread": "0.15 eV (13%)"}, "vibrations": "calculated", "log10_prefactor_per_second_at_250_C": 10.4}, "log10_rate_of_the_fastest_reaction_per_site_per_second": {"r²SCAN+rVV10": [-11.5, -8.6, -6.7], "rev-vdW-DF2": [-12.4, -9.4, -7.3], "optB88-vdW": [-12.4, -9.4, -7.3], "HSE06-D3(BJ)": [-12.0, -9.0, -7.0], "ωB97M-V": [-12.9, -9.7, -7.6], "spread": [1.4, 1.1, 0.9]}, "other_reactions": [{"equation": "Mo(NtBu)₂(NMe₂)* + H₂ → MoH(NtBu)(NHtBu)(NMe₂)*", "doubts": ["Some of these results are doubtful; see the notes after them."], "r²SCAN+rVV10": {"top_eV": 1.42, "reaction_energy_eV": -0.12}, "notes_on_the_results": {"doubts": ["A path with a saddle 0.12 eV lower was passed over, for its poorer product or its other stages.", "Its reaction energy is that of a lower form of the product, to which no way was calculated."]}}], "notes_on_the_results": {"doubts": ["D3's coefficients for Mo switch near these structures, by a step of about 0.09 eV for each such atom, so HSE06-D3(BJ)'s values are less sure."]}}}, "comparison": {"about": "These are calculated steps on ideal slabs, and no forecast of whether or where a film grows, even where the methods agree. A rule that we built on such steps called 22 of 50 published cases of selective deposition rightly (44%), where always saying “no selectivity” gets 25. What follows comes from the same states as the rates above. The precursor's uptake is how often an empty site gains it for at least a second. Where the bound molecule stays that long, every collision is assumed to count, less any that a calculated saddle before that state turns back. Otherwise it's the collisions times the chance of its likeliest reaction that leaves its central atom there. It has a range where a product can fall back or carry that atom off, or where the whole molecule, if it ignored its neighbours, would fill most sites but leaves within a second, as the further step that uses that state up takes a second or no time. Where r²SCAN+rVV10 has a by-product leave within that second, its calculated exit is the further step, and gives no range.", "log10_of_the_precursor's_uptake_on_Mo(110)_over_that_on_SiOCH": {"r²SCAN+rVV10": [0.0, 0.2, 1.1], "rev-vdW-DF2": [0.0, 0.7, 1.7], "optB88-vdW": [0.0, 0.0, 0.0], "spread": [0.0, 0.7, 1.7]}, "at_250_C": "By r²SCAN+rVV10, on Mo(110) the precursor binds by 5.3 eV and stays, and is assumed to be taken up at every collision, which is an upper limit, as any barrier on its way in is left out. On SiOCH the precursor is taken up by reacting (O–H* + Mo(NtBu)₂(NMe₂)₂ → O–Mo(NtBu)₂(NMe₂)* + HNMe₂), at about 10^4 s⁻¹. Its calculated uptake is within tenfold on the two by all 3 methods. It's over 1 s⁻¹ on both by all 3 methods."}, "run_times": {"about": "Measured hours of all the calculations that this pair draws on, most of which other records share. A card is a GPU.", "programs": ["dft", "dft", "PET-MAD-S 1.6.0", "dft-python", "simple-dftd3 1.7"], "r²SCAN+rVV10": {"core_hours": 1853.53, "card_hours": 0.09}, "rev-vdW-DF2": {"core_hours": 86.98}, "optB88-vdW": {"core_hours": 84.8}, "HSE06-D3(BJ)": {"core_hours": 18.06, "card_hours": 0.03}, "ωB97M-V": {"core_hours": 85.43, "card_hours": 0.06}, "searches, and other runs": {"core_hours": 314.2, "card_hours": 0.11}}}